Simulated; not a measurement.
{"formula": "CaMg9Rh2", "space_group": "I4_1/amd", "property": "relaxed structure and formation energy", "method": {"name": "r²SCAN", "program": "dft", "known_error": "On alloys and other crystals with few anions or none in our tests, it missed measured formation enthalpies by 0.05 eV per atom and volumes by 1.5% on average. Its competing phases and elements may have used any of our builds. Put on one zero, their energies agreed within 0.13 meV per atom in nine of ten, but about one magnetic run in fifty ended in another state."}, "notes": ["A learned potential took the relaxation's first steps, and DFT finished it. No distortion of lower symmetry was looked for, except any that an order of spins or orbitals brings, so the crystal may be unstable against one.", "The hull is built from a list of measured and predicted phases of these elements, in the same method. Most of those were relaxed by a learned potential and then loosely by DFT, which in a few left the potential's cell as it was.", "In our tests the cohesive energies of 22 transition metals missed by 0.4 eV per atom on average, and a compound carries its elements' errors in proportion.", "The states at the Fermi level are averaged over about 0.1 eV.", "A label such as Mg1 counts that element's sites, in the structure's order.", "The formation energy is relative to fcc Ca, hcp Mg and fcc Rh.", "Our list of phases has no other structure of this formula, so none was compared."], "values": {"formation_energy_eV_per_atom": -0.216, "energy_above_hull_meV_per_atom": 55, "cohesive_energy_eV_per_atom": 2.58, "band_gap_eV": 0.0, "states_at_fermi_level_per_eV_per_atom": 0.42, "unenhanced_sommerfeld_coefficient_mJ_per_K2_per_mol_of_atoms": 1.0, "density_g_per_cm3": 3.03, "volume_Å3_per_atom": 21.19, "magnetic_order": "none", "dimensions_of_bonding": 3, "is_polar": false, "nearest_neighbours_Å": {"Mg–Rh": 2.75, "Mg–Mg": 2.84, "Ca–Mg": 3.63}, "neighbours": {"Ca": "18 Mg (8 at 3.63, 2 at 3.79 and 8 at 3.82 Å) and 4 Rh at 4.06 Å", "Mg1": "8 Mg at 3.01 Å, 4 Rh at 3.05 Å and 2 Ca at 3.79 Å", "Mg2": "2 Rh at 2.75 and 2.77 Å, 8 Mg at 2.84 to 3.21 Å and 2 Ca at 3.63 and 3.82 Å", "Rh": "10 Mg (4 at 2.75, 4 at 2.77 and 2 at 3.05 Å) and 2 Ca at 4.06 Å"}, "lowest_mixture_of_other_formulas": [{"formula": "Mg44Rh7", "space_group": "F-43m", "share_of_atoms": 0.676, "formation_energy_eV_per_atom": -0.228, "structure_is_from": "the Materials Project"}, {"formula": "CaMg2Rh", "space_group": "Pnma", "share_of_atoms": 0.295, "formation_energy_eV_per_atom": -0.385, "structure_is_by_analogy": true}, {"formula": "CaMg2", "space_group": "P6_3/mmc", "share_of_atoms": 0.028, "formation_energy_eV_per_atom": -0.131, "structure_is_from": "the Materials Project"}], "energy_above_that_mixture_meV_per_atom": 55}, "structure": {"origin_choice": 2, "cell": {"a": 11.591, "c": 7.571}, "sites": [["Ca", "4a", 0, 0.75, 0.125], ["Mg", "4b", 0, 0.25, 0.375], ["Mg", "32i", 0.1227, 0.0528, 0.1958], ["Rh", "8d", 0, 0, 0.5]], "relaxed_in": "r²SCAN", "before_relaxation": {"source": "a calculated one from the Alexandria database", "space_group": "I4_1/amd", "origin_choice": 2, "cell": {"a": 11.639, "c": 7.606}, "sites": [["Ca", "4a", 0, 0.75, 0.125], ["Mg", "4b", 0, 0.25, 0.375], ["Mg", "32i", 0.1225, 0.0525, 0.1949], ["Rh", "8d", 0, 0, 0.5]]}}, "notes_on_the_results": {"notes": ["No lower state came from starting with parallel or opposed spins."]}, "run_times": {"relaxation_and_ground_state": ["The learned potential PET-MAD, first guess at the structure, which DFT may not use (24 atoms): 10 s on 4 vCPUs (AMD EPYC).", "r²SCAN single point, 3 runs (24 atoms): from 18 s (96 k-points, light settings) to 30 s (3×3×3 k-mesh, spin-polarised) on 4 vCPUs (Intel Xeon), summing to 71 s.", "r²SCAN single point, 7 runs (spin-polarised, light settings): from 15 s (24 atoms, 81 k-points) to 65 s (48 atoms, 48 k-points) on 16 vCPUs (Intel Xeon), summing to 4.8 min.", "r²SCAN relaxation, 3 runs (24 atoms): from 8 s (96 k-points, 4 steps) to 22 s (180 k-points, 4 steps) on 16 vCPUs, summing to 38 s.", "r²SCAN single point with band energies (24 atoms, 96 k-points, bands at 51 k-points): 10 s on 16 vCPUs (AMD EPYC).", "Together these used 94 vCPU-minutes."]}}